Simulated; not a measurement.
{"formula": "TiTaMoMn", "space_group": "F-43m", "property": "orbital make-up of the electronic states", "method": {"name": "r²SCAN, with Löwdin's projections of the states", "program": "our DFT code", "known_error": "In our tests on 61 crystals, our DFT code and VASP agreed within 0.05 eV on a centre and 1 point on a share nine times in ten, but another choice of orbitals often changes a share by 10 to 60% of itself, and typically moves a centre by 0.1 eV, or by 0.3 for an early metal's d and 0.7 for a metal's p."}, "notes": ["Our DFT code projects the states on free atoms' orbitals, made orthogonal by Löwdin's method, and our own script averages over energy, so counts and shares are approximate.", "A shell's centre is the mean energy of the middle 80% of its filled states, over all its element's atoms, and its marks are the means around their 10% and 90% points. Its count includes its share of the bonds, so a formally empty shell has one too.", "Energies are from the Fermi level, and states are counted down to −12 eV, or −17 for Ti 3d, Ta 5d and Mo 4d. A shell may have gaps between its marks, so its centre is a mean and needn't be a level. Weight in a distant band can pull a mark far out, and the centre too.", "Densities of states are of both spins, and are converged to about 5%, except beside narrow peaks and in dips. Those at the Fermi level are averaged over about 0.1 eV, so beside a steep edge they take in its tail.", "The rest of the states lies in shells that aren't named, such as most elements' outer s, or in no orbital, as between the atoms. Most metals' empty p shells aren't projected on, so their neighbours' counts and shares take in part of that weight.", "These states are calculated without spin–orbit coupling, which would split Ta 5d.", "The remaining notes are on the crystal's structure and ground state.", "r²SCAN can give a metal moments that are too large, or that the real one lacks, and can choose the wrong order."], "caution": "The crystal's structure or ground state is in some doubt; see the notes after the results.", "structure": {"cell": {"a": 6.275}, "sites": [["Ti", "4a", 0, 0, 0], ["Ta", "4b", 0.5, 0.5, 0.5], ["Mo", "4c", 0.25, 0.25, 0.25], ["Mn", "4d", 0.75, 0.75, 0.75]], "relaxed_in": "r²SCAN", "starting_structure": "a calculated one from the Alexandria database"}, "values": {"filled_shells": {"Ti 3d": {"electrons_per_atom": 2.8, "centre_eV": -1.68, "lower_mark_eV": -3.7, "upper_mark_eV": -0.3}, "Ta 5d": {"electrons_per_atom": 4.0, "centre_eV": -2.2, "lower_mark_eV": -3.8, "upper_mark_eV": -0.6}, "Mo 4d": {"electrons_per_atom": 5.5, "centre_eV": -1.99, "lower_mark_eV": -3.8, "upper_mark_eV": -0.7}, "Mn 3d": {"electrons_per_atom": 5.7, "centre_eV": -2.24, "lower_mark_eV": -3.5, "upper_mark_eV": -0.5}}, "states_at_the_fermi_level_per_eV_per_atom": 0.91, "mean_states_per_eV_per_atom_in_ranges_from_the_fermi_level": {"−1.5 to 0 eV": 1.24, "−0.3 to 0 eV": 1.11, "0 to 0.3 eV": 0.74, "0 to 1.5 eV": 0.72}, "shares_at_the_fermi_level_percent": {"Mn 3d": 34, "Ti 3d": 24, "Ta 5d": 14, "Mo 4d": 13, "the rest": 15}, "states_at_the_fermi_level_per_eV_per_atom_of_its_element": {"Ti 3d": 0.86, "Ta 5d": 0.51, "Mo 4d": 0.48, "Mn 3d": 1.22}}, "ground_state": {"method": "r²SCAN", "program": "our DFT code", "energy_above_hull_meV_per_atom": 71, "magnetic_order": "antiferromagnetic", "kind_of_order_is_decided_in_this_method": false}, "notes_on_the_results": {"notes": ["Within 1.5 eV of the Fermi level the density of states, per eV and atom and averaged over about 0.1 eV, is highest (1.94) at the lower end of that range. Within 1.5 eV of the Fermi level it is lowest (0.48) at +1.30 eV.", "The remaining notes are on the crystal's structure and ground state.", "The magnetic order is undecided, since the lowest states are too close to rank with confidence.", "In its magnetic order, a distortion strains the crystal by up to 0.2%, which is averaged out in the structure that is given."]}, "run_times": {"this_property": ["Our DFT code, r²SCAN single point with density of states (16 atoms, 192 k-points, 1,350-point k-mesh for the density of states, spin-polarised): 2.0 min on 16 vCPUs (Intel Xeon)."]}}